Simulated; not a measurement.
{"formula": "Ba2CoF6", "space_group": "Cmce", "property": "magnetic ordering temperature, exchange couplings and magnons", "method": {"name": "r²SCAN+U (U = 2.3 eV on Co) fit to collinear orders' energies, with a classical Monte Carlo", "program": "The DFT code and UppASD 6.0.2", "known_error": "On oxides and fluorides with a U it was mostly too low, and came within a quarter of the measured ordering temperature for 7 of 9 in our first test but only 1 of 11 in a second, where it gave 0.1 to 2 times the measured one, and it was far too high for a ferromagnetic iodide."}, "notes": ["These values belong to the calculated collinear order, which may well not be the real one, and another order would have others.", "The couplings are from the energies of collinear orders, with the relaxed crystal held. 14 runs were made, in cells of up to 36 atoms. The k-meshes have 18 to 36 points.", "The model leaves out anisotropy, which can hold a collinear order against a small gain.", "The Curie–Weiss temperature is much rougher than an ordering temperature, and can have the wrong sign where couplings compete.", "A coupling's neighbours are the number of such pairs that an atom of its first site has, on average.", "With the same couplings, quantum spins S would have mean-field and Curie–Weiss temperatures (S + 1)/S times as large as these classical ones.", "With a U the couplings and magnons may still be too strong. Classical spins order too low, which can hide that in the temperature.", "The remaining notes are on the crystal's structure and ground state.", "In our tests on five chlorides and bromides, the gap in r²SCAN with a U was up to 1.5 eV too narrow. We have tested no fluoride, whose gap may be several eV too narrow.", "r²SCAN+U can choose the wrong magnetic order, or give one to a crystal that really has none."], "caution": "Some of these results are doubtful; see the notes after them.", "values": {"curie_temperature_K": null, "mean_field_temperature_K": null, "curie_weiss_temperature_K": -0.25, "model_keeps_the_order": false, "magnon_bandwidth_meV": null, "mean_spins_with_what_they_induce_μB": {"Co": 3.0}, "chief_couplings": [{"pair": "Co–Co", "distance_Å": 5.41, "neighbours": 4, "J_meV": 0.0}, {"pair": "Co–Co", "distance_Å": 6.36, "neighbours": 4, "J_meV": 0.0}, {"pair": "Co–Co", "distance_Å": 6.5, "neighbours": 4, "J_meV": 0.0}, {"pair": "Co–Co", "distance_Å": 7.41, "neighbours": 2, "J_meV": 0.0}, {"pair": "Co–Co", "distance_Å": 7.88, "neighbours": 2, "J_meV": -0.03}]}, "structure": {"cell": {"a": 7.881, "b": 10.334, "c": 7.412}, "sites": [["Ba", "8f", 0, 0.1756, 0.3911], ["Co", "4a", 0, 0, 0], ["F", "8f", 0, 0.0779, 0.7359], ["F", "16g", 0.1676, 0.1385, 0.0756]], "relaxed_in": "r²SCAN+U (U = 2.3 eV on Co)", "starting_structure": "a calculated one from the Alexandria database"}, "ground_state": {"method": "r²SCAN+U", "program": "dft", "energy_above_hull_meV_per_atom": 30, "magnetic_order": "ferromagnetic", "kind_of_order_is_decided_in_this_method": false}, "notes_on_the_results": {"notes": ["They are fitted to E = −Σ J e·e over pairs of unit vectors, so a positive J favours parallel spins. There are 5 couplings, out to 7.9 Å, which take in those of longer bonds. The fit misses the energies by 0.00 meV per spin, where those energies span 0.07 meV per spin. One of the orders lies 0.06 meV per spin below the calculated order.", "All of one atom's couplings add up to: Co −0.06 meV.", "Cooled in UppASD, the model ends in a spiral or canted state, 0.06 meV per spin below this order. In that state the Co–Co pairs at 6.50 Å that are parallel in this order have a mean cosine of 0.00, and the Co–Co pairs at 7.88 Å that are parallel in this order have a mean cosine of −1.00.", "In a classical Monte Carlo (UppASD) the cooled state orders at 0.08 K, against 0.24 K in mean field. Since that state isn't the collinear order that was calculated, neither of its temperatures is given as a value. In one direction its order has next to no stiffness, since its layers or chains are hardly coupled or since couplings cancel, and a lone layer or chain of such spins never quite orders. So the Monte Carlo's figure is only an estimate: the temperature at which the order spreads across the finite sample that was simulated, or across one of its layers. Whether and where the real crystal orders would depend on its anisotropy and on quantum fluctuations, which are left out.", "The remaining notes are on the crystal's structure and ground state.", "Another structure of this formula, one built by analogy with a form of Ba₂CuF₆, in space group Cmce too but with its atoms arranged differently, lies 28 meV per atom below the crystal.", "Another structure of this formula, one from the Materials Project in space group I4/mmm, lies 23 meV per atom below the crystal.", "The magnetic order is undecided, since the lowest states are too close to rank with confidence."]}, "run_times": {"this_property": ["r²SCAN+U single point, 2 runs (18 atoms, 36 k-points, spin-polarised): 31 to 46 s each on 4 vCPUs (AMD EPYC).", "r²SCAN+U single point, 12 runs (36 atoms, spin-polarised): from 17 s (3×3×3 k-mesh) to 41 s (24 k-points) on 16 vCPUs (AMD EPYC), summing to 5.9 min.", "UppASD, classical Heisenberg Monte Carlo temperature scan with the model's ground state (2 spins and 16 couplings per cell, supercells of some thousands of spins): 23 s on 16 vCPUs (AMD EPYC).", "Together these used 1.8 vCPU-hours."]}}